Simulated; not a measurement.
{"material": "amorphous Fe₅₀Co₄₀B₁₀", "nominal_atomic_percent": {"B": 10.0, "Co": 40.0, "Fe": 50.0}, "how_its_cells_were_made": "The learned potential PET-OMat-S 1.0 cooled 4 melts of about 100 atoms (starting temperature 2600 to 2800 K) at 73 to 78 K/ps, with its pressure corrected to DFT's, to 45% of their starting temperature, and then to 300 K in a few ps. VASP, in r²SCAN at one k-point, with collinear spin from a ferromagnetic start, then relaxed each glass's atoms and volume at 0 K. So fast a quench leaves more disorder than a real glass has, and the composition may really crystallise or unmix.", "cell": "Number 3 of 4. One cell's values scatter about the glass's.", "atoms_in_the_cell": {"B": 10, "Co": 40, "Fe": 50}, "structure": {"method": "A learned potential's quench, relaxed in r²SCAN by VASP.", "cubic_cell_side_angstrom": 10.314, "positions_angstrom": {"B": [[0.39, 5.08, 9.96], [0.71, 0.34, 0.72], [7.15, 6.49, 0.65], [4.09, 5.48, 9.78], [3.98, 10.07, 2.71], [8.18, 5.06, 3.64], [8.8, 8.98, 7.53], [4.64, 1.49, 0.72], [5.47, 6.55, 6.44], [1.12, 8.93, 3.24]], "Co": [[5.79, 6.54, 9.09], [1.14, 7.0, 10.3], [8.07, 2.03, 1.75], [9.25, 7.33, 6.4], [6.48, 0.35, 0.5], [5.37, 2.33, 4.6], [1.99, 3.59, 2.35], [6.85, 1.5, 6.72], [9.19, 4.69, 6.0], [1.8, 9.32, 10.06], [8.63, 6.97, 2.54], [0.82, 1.23, 9.13], [5.75, 0.99, 2.62], [7.27, 6.13, 5.08], [7.66, 8.52, 0.59], [4.16, 9.87, 0.66], [1.07, 7.01, 2.68], [1.24, 1.95, 3.81], [1.2, 7.76, 5.19], [7.57, 4.89, 9.59], [5.48, 8.78, 2.59], [3.97, 6.6, 3.09], [2.62, 1.34, 0.25], [3.42, 7.46, 9.56], [3.69, 1.98, 2.43], [0.86, 3.8, 5.12], [4.34, 7.93, 7.45], [9.41, 3.34, 9.9], [1.97, 0.13, 2.29], [1.5, 3.47, 10.23], [9.78, 0.55, 2.99], [4.37, 4.26, 2.75], [5.1, 7.38, 0.9], [7.32, 3.59, 5.35], [5.37, 3.42, 6.8], [2.95, 2.66, 8.46], [3.05, 8.69, 3.91], [2.22, 5.37, 4.02], [2.12, 5.33, 8.8], [9.9, 8.78, 9.28]], "Fe": [[9.2, 1.1, 7.92], [8.12, 4.57, 1.54], [5.54, 3.92, 9.01], [6.06, 2.86, 0.95], [0.27, 2.19, 1.43], [0.48, 3.47, 7.83], [2.8, 8.2, 1.6], [5.07, 1.35, 8.98], [2.95, 9.35, 6.19], [7.41, 2.09, 9.44], [2.77, 5.63, 1.15], [2.76, 4.05, 6.6], [0.5, 9.65, 7.18], [5.12, 7.79, 4.85], [6.91, 8.05, 6.81], [5.43, 9.92, 7.1], [5.57, 5.14, 0.92], [7.65, 1.47, 4.16], [9.4, 3.31, 3.51], [7.33, 8.32, 4.35], [9.99, 6.02, 4.32], [6.37, 6.38, 2.86], [1.03, 5.78, 6.53], [3.23, 6.66, 5.77], [8.31, 10.03, 5.83], [1.73, 7.71, 7.91], [0.95, 10.23, 4.85], [5.61, 10.2, 4.75], [9.59, 8.57, 4.03], [5.49, 8.89, 9.31], [3.08, 10.26, 8.41], [8.99, 0.45, 0.25], [8.2, 3.36, 7.63], [7.95, 7.42, 8.82], [4.22, 5.47, 7.68], [5.0, 5.03, 4.99], [3.19, 3.13, 4.56], [7.76, 9.83, 2.54], [10.13, 8.8, 1.47], [0.22, 4.97, 1.76], [9.25, 6.49, 0.32], [4.1, 1.5, 6.57], [7.42, 10.01, 8.63], [3.78, 3.45, 0.38], [1.66, 1.6, 6.52], [6.99, 5.39, 7.29], [9.58, 5.63, 8.27], [6.63, 3.66, 3.15], [3.28, 0.74, 4.43], [9.56, 1.98, 5.67]]}}, "density": {"method": "The volume that VASP's r²SCAN gave after the learned potential's quench.", "known_error": "Against 31 measured amorphous metals it was 3% high on average, and its root-mean-square error in a change was 9%.", "g_per_cm3": 7.96}}